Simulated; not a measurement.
{"formula": "Ca2MgGa2", "space_group": "C2/m", "property": "orbital make-up of the electronic states", "method": {"name": "r²SCAN, with Löwdin's projections of the states", "program": "our DFT code", "known_error": "In our tests on 61 crystals, our DFT code and VASP agreed within 0.05 eV on a centre and 1 point on a share nine times in ten, but another choice of orbitals often changes a share by 10 to 60% of itself, and typically moves a centre by 0.1 eV, or by 0.3 for an early metal's d and 0.7 for a metal's p."}, "notes": ["Our DFT code projects the states on free atoms' orbitals, made orthogonal by Löwdin's method, and our own script averages over energy, so counts and shares are approximate.", "A shell's centre is the mean energy of the middle 80% of its filled states, over all its element's atoms, and its marks are the means around their 10% and 90% points. Its count includes its share of the bonds, so a formally empty shell has one too.", "Energies are from the Fermi level, and states are counted down to −17 eV. A shell may have gaps between its marks, so its centre is a mean and needn't be a level. Weight in a distant band can pull a mark far out, and the centre too.", "Densities of states are of both spins, and are converged to about 5%, except beside narrow peaks and in dips. Those at the Fermi level are averaged over about 0.1 eV, so beside a steep edge they take in its tail.", "The rest of the states lies in shells that aren't named, such as most elements' outer s, or in no orbital, as between the atoms. Most metals' empty p shells aren't projected on, so their neighbours' counts and shares take in part of that weight.", "The empty d shell of Ca is projected on for the shares, and not for the counts.", "The d shell of Ca is wide enough to take in part of the neighbours' states, so its weight at the Fermi level can be too high."], "structure": {"cell": {"a": 11.657, "b": 4.514, "c": 10.967, "beta": 118.7}, "sites": [["Ca", "4i", 0.0094, 0, 0.1819], ["Ca", "4i", 0.1834, 0, 0.6038], ["Mg", "4i", 0.2777, 0, 0.1263], ["Ga", "4i", 0.3757, 0, 0.932], ["Ga", "4i", 0.4839, 0, 0.6092]], "relaxed_in": "r²SCAN", "starting_structure": "a calculated one from the Alexandria database"}, "values": {"filled_shells": {"Ga 4s": {"electrons_per_atom": 1.5, "centre_eV": -5.97, "lower_mark_eV": -7.6, "upper_mark_eV": -2.6}, "Ga 4p": {"electrons_per_atom": 3.2, "centre_eV": -1.54, "lower_mark_eV": -4.3, "upper_mark_eV": -0.3}}, "states_at_the_fermi_level_per_eV_per_atom": 0.66, "mean_states_per_eV_per_atom_in_ranges_from_the_fermi_level": {"−1.5 to 0 eV": 0.61, "−0.3 to 0 eV": 0.66, "0 to 0.3 eV": 0.56, "0 to 1.5 eV": 0.49}, "shares_at_the_fermi_level_percent": {"Ga 4p": 58, "Ca 3d": 32, "Ga 4s": 2, "the rest": 8}, "states_at_the_fermi_level_per_eV_per_atom_of_its_element": {"Ca 3d": 0.52, "Ga 4s": 0.032, "Ga 4p": 0.97}}, "ground_state": {"method": "r²SCAN", "program": "our DFT code", "energy_above_hull_meV_per_atom": 23, "magnetic_order": "none"}, "notes_on_the_results": {"notes": ["Within 1.5 eV of the Fermi level the density of states, per eV and atom and averaged over about 0.1 eV, is highest (0.74) at −0.35 eV. It stays above half of that from −1.83 to +0.38 eV, which reaches beyond those 1.5 eV. Within 1.5 eV of the Fermi level it is lowest (0.27) at +0.60 eV."]}, "run_times": {"this_property": ["Our DFT code, r²SCAN single point with density of states, 2 runs (10 atoms, 9×9×9 k-mesh, 16×16×16 k-mesh for the density of states): 92 s to 1.9 min each on 16 vCPUs (AMD EPYC).", "Of these, the runs added for the analysis of the shells (methods run: r²SCAN) used 25 vCPU-minutes.", "Of these, the runs added for the analysis of the Fermi level (methods run: r²SCAN) used 31 vCPU-minutes.", "A calculation may also rest on runs that weren't added for it."]}}